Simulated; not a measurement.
{"molecule": "Ta(NEt2)", "what": "The cross section and rate for the ionisation of (diethylamido)tantalum by electrons, with its polarisability, in the gas", "formula": "C4H10NTa", "ligands": {"NEt2": "diethylamido"}, "about": "Each species is calculated as one molecule in vacuum, in its lowest form found. Molecules are chosen to fill series, and some have never been made.", "series": ["The ions of M(NEt2), in the gas", "The ions of TaX, in the gas", "The ions of TaClₙ(NEt2), in the gas", "The ions of Ta(NEt2)ₙ, in the gas"], "method": {"structure": "The lowest form found of the neutral, a triplet, from starts that the learned potential OrbMol-v2 proposed. It was relaxed in ωB97X-D3(BJ), in PySCF.", "cross_section": "The binary-encounter-Bethe (BEB) model of Kim and Rudd (Phys. Rev. A 50, 3954), a formula with no fitted constant, on the binding and kinetic energies of Hartree–Fock orbitals from PySCF 2.15.1. Those are in def2-TZVP. The level with the largest share (95%) of the orbital that ωB97X-D3(BJ)'s ion lacks is moved to ωB97M-V's vertical ionisation energy, as is any that lies above that, and the others keep Hartree–Fock's energies, which are often too deep. The rates depend strongly on those levels, so they're rougher than the peak. It's the total over all the ions that a collision gives, but leaves out excitation followed by autoionisation. Orbitals of like energies are listed together. Atoms beyond Ne have that basis uncontracted, and SBKJC core potentials, after Huo and Kim (Chem. Phys. Lett. 319, 576). Ionisation from those cores is left out.", "on_G₀W₀'s_levels": "The same sum, on ωB97X-D3(BJ)'s orbitals in that basis, with their binding energies from PySCF's G₀W₀ (density-fitted, by analytic continuation), and with no level moved. Each estimates a band of the photoelectron spectrum, without spin–orbit coupling, though beyond about 20 eV a real band often breaks up into satellites. Levels that DFT puts deeper than 40 eV only keep DFT's energies, and are marked so. A level's make-up is Löwdin's, in the free atoms' orbitals. Each spin has levels of its own, which only roughly stand for the ion's multiplets.", "dipole_and_polarisability": "ωB97M-V without its VV10 term, in PySCF, with all electrons in x2c-TZVPPall and diffuse functions. The polarisability is the electronic part alone, from the dipole in small static fields."}, "checks_against_measurements": ["On 1 measured peak cross section of a transition metal's compound, BEB on Hartree–Fock's levels is off by 0.30 Å² (2.0%), but that is too few to judge. BEB on G₀W₀'s levels is off by 9.7%.", "The rates, and the cross sections away from the peak, aren't checked.", "On 23 measured first photoelectron bands of transition metals' compounds (mostly closed shells), G₀W₀ is off by a mean of 0.25 eV (2.6%) and at most 0.7 eV, which passes the limit of 5% that was set beforehand. Their deeper levels aren't checked.", "On 16 measured polarisabilities (of hydrides, halides, three metallocenes and OsO4), ωB97M-V is off by a mean of 0.31 Å³ (3.6%), which passes the limit of 6% that was set beforehand, as do its trends. It had no case like this one, so this counts as unchecked."], "doubts": ["Some of these results are doubtful; see the notes after them."], "vertical_ionisation_energy_eV": {"ωB97M-V": 6.62, "PBE0-D3(BJ)": 6.3, "r²SCAN-D4": 6.33, "B2GP-PLYP-D3(BJ)": 6.44, "CCSD(T)": 6.58}, "Hartree–Fock_orbitals_[binding_eV,kinetic_eV,electrons]": [[6.1, 15.3, 1, "moved to the ionisation energy"], [7.2, 15.5, 1], [8.0, 39.2, 1], [8.4, 39.4, 1], [9.6, 40.3, 1], [9.9, 41.4, 1], [12.2, 40.0, 2], [13.2, 32.7, 2], [13.7, 32.7, 2], [14.0, 29.0, 2], [14.4, 28.6, 2], [15.6, 30.8, 6], [17.5, 27.7, 2], [17.9, 26.4, 2], [21.0, 37.9, 2], [23.5, 34.9, 2], [26.2, 39.3, 2], [27.9, 36.5, 2], [32.2, 46.0, 2], [45.9, 47.7, 1], [47.4, 46.4, 2], [49.3, 46.1, 2], [50.2, 45.5, 1], [86.1, 36.1, 1], [87.9, 35.5, 1], [305.8, 435.9, 8], [422.7, 601.9, 2]], "BEB_cross_section_Å²": {"8 eV": 0.548, "10 eV": 1.86, "12 eV": 3.22, "15 eV": 5.29, "20 eV": 9.25, "30 eV": 14.6, "50 eV": 18.5, "70 eV": 19.1, "100 eV": 18.3, "200 eV": 14.2, "500 eV": 8.24, "1000 eV": 4.97}, "its_peak": {"eV": 68, "Å²": 19.1}, "BEB_rate_coefficient_for_Maxwellian_electrons_m³_per_s": {"kT = 2 eV": {"value": 2e-15, "with_the_methods'_highest_and_lowest_ionisation_energies": [2e-15, 2.2e-15]}, "kT = 3 eV": {"value": 9.5e-15, "with_the_methods'_highest_and_lowest_ionisation_energies": [9.5e-15, 1e-14]}, "kT = 5 eV": {"value": 4.1e-14, "with_the_methods'_highest_and_lowest_ionisation_energies": [4.1e-14, 4.3e-14]}, "kT = 10 eV": {"value": 1.6e-13, "with_the_methods'_highest_and_lowest_ionisation_energies": [1.6e-13, 1.7e-13]}}, "on_G₀W₀'s_levels": {"G₀W₀_levels_[binding_eV,kinetic_eV,electrons,make-up]": [[6.3, 14.6, 1, "81% Ta 6s"], [6.4, 39.8, 1, "93% Ta 5d"], [6.7, 38.1, 1, "98% Ta 5d"], [7.2, 16.2, 1, "81% Ta 6s"], [9.0, 41.9, 2, "60% N 2p"], [11.4, 40.7, 2, "34% C 2p, 28% N 2p"], [12.5, 33.0, 2, "50% C 2p, 40% H 1s"], [12.9, 33.7, 2, "60% C 2p, 27% H 1s"], [13.3, 29.9, 2, "51% C 2p, 40% H 1s"], [13.7, 29.2, 2, "57% C 2p, 36% H 1s"], [14.5, 31.5, 6, "61% C 2p, 22% H 1s"], [16.3, 27.9, 3, "56% C 2p, 21% H 1s"], [16.5, 26.7, 1, "54% C 2p, 22% H 1s"], [18.9, 38.6, 2, "32% H 1s, 30% C 2p"], [21.0, 36.0, 2, "36% C 2s, 31% H 1s"], [23.0, 40.4, 2, "41% C 2s, 26% H 1s"], [24.4, 37.6, 2, "58% C 2s, 25% H 1s"], [27.5, 46.6, 2, "38% N 2s, 31% C 2s"], [43.3, 46.7, 3, "99% Ta 5p", "DFT's"], [44.6, 46.2, 3, "99% Ta 5p", "DFT's"], [78.4, 36.5, 2, "99% Ta 5s", "DFT's"], [279.9, 435.5, 8, "99% C 1s", "DFT's"], [392.0, 601.4, 2, "100% N 1s", "DFT's"]], "BEB_cross_section_Å²": {"8 eV": 1.21, "10 eV": 2.96, "12 eV": 4.58, "15 eV": 7.21, "20 eV": 11.8, "30 eV": 17.7, "50 eV": 21.7, "70 eV": 22.1, "100 eV": 20.9, "200 eV": 16.0, "500 eV": 9.21, "1000 eV": 5.54}, "its_peak": {"eV": 64, "Å²": 22.1}, "BEB_rate_coefficient_for_Maxwellian_electrons_m³_per_s": {"kT = 2 eV": 3.2e-15, "kT = 3 eV": 1.4e-14, "kT = 5 eV": 5.5e-14, "kT = 10 eV": 2e-13}, "agreement": "Its first level, at 6.27 eV, is 2% below ωB97M-V's vertical ionisation energy without its spin–orbit shift. Its peak is 16% above that on Hartree–Fock's levels, and its rate at kT = 3 eV is 46% above theirs."}, "in_ωB97M-V": {"dipole_moment_D": 1.69, "mean_polarisability_Å³": 21.0}, "atoms_in_ωB97X-D3(BJ)_Å": "Ta 0.000 0.000 0.000; C -1.442 3.694 -0.793; C -0.432 2.934 0.064; N -0.902 1.627 0.515; C -2.085 1.605 1.371; C -1.906 2.341 2.697; H -1.757 3.082 -1.652; H -2.342 3.968 -0.220; H -0.996 4.626 -1.174; H -0.126 3.551 0.929; H 0.488 2.762 -0.523; H -2.958 2.009 0.826; H -2.320 0.544 1.571; H -1.760 3.422 2.549; H -2.798 2.211 3.330; H -1.033 1.948 3.241", "notes_on_the_results": {"doubts": ["In the reference determinant of B2GP-PLYP-D3(BJ), Ta(NEt2) is a mixture of spins (⟨S²⟩ is 2.19, against 2.00 for a pure triplet), which makes B2GP-PLYP-D3(BJ) less sure.", "The lowest state of Ta(NEt2)⁺ at the neutral's structure differs from the neutral's by more than one electron's orbital, so a spectrum's first strong band may be another's."]}, "run_times": ["ωB97X-D3(BJ) relaxations of a neutral species, with its vibrations, and its single points in four functionals and with spin–orbit coupling, and its ions at that structure, its Hartree–Fock orbitals and its dipole in small fields, in PySCF (16 atoms): 3,084 s on 8 vCPUs (AMD EPYC).", "ωB97X-D3(BJ) single points of a neutral and its cation, with the neutral's Hartree–Fock orbitals and G0W0 levels, in PySCF (16 atoms): 144 s on 8 vCPUs (Intel Xeon)."]}